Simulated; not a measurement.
{"formula": "C10H14Cu2I2N4Se2", "space_group": "P2_1/c", "property": "point defect", "of": {"defect": "H vacancy", "site": ["H", "4e", 0.4188, 0.171, 0.0765]}, "method": {"name": "DD-RSH-CAM supercell at one k-point, with the atoms held where r²SCAN+rVV10 left them after a search in PBEsol, and corrected for its size", "program": "VASP 6.6.1, with our DFT code for the band gap and the permittivities, and pydefect 0.10.1 for the correction"}, "notes": ["Only the nearest neighbours are listed, so longer bonds may be left out.", "The remaining notes are on the crystal's structure and ground state.", "r²SCAN binds monovalent Cu in halides too weakly against divalent Cu and the metal, by 0.3 to 0.5 eV for each Cu atom in our tests against measurement. So it makes the real CuCl, CuBr and CuI unstable, and halides with less Cu too stable.", "r²SCAN+rVV10 puts Cu's and Ag's filled d levels too high, so such a compound's gap is typically 0.6 to 1.1 eV too narrow, and can close."], "caution": "Some of these results are doubtful; see the notes after them.", "structure": {"cell": {"a": 9.788, "b": 10.547, "c": 7.909, "beta": 102.94}, "sites": [["Cu", "4e", 0.0642, 0.1213, 0.0348], ["C", "4e", 0.0485, 0.5316, 0.9493], ["C", "4e", 0.2384, 0.1262, 0.4576], ["C", "4e", 0.295, 0.5443, 0.1259], ["C", "4e", 0.4098, 0.0313, 0.6495], ["C", "4e", 0.4634, 0.2432, 0.5334], ["N", "4e", 0.1905, 0.0152, 0.5072], ["N", "4e", 0.3733, 0.1358, 0.5443], ["H", "4e", 0.0135, 0.5117, 0.8108], ["H", "4e", 0.0518, 0.634, 0.9702], ["H", "4e", 0.2768, 0.634, 0.182], ["H", "4e", 0.4188, 0.171, 0.0765], ["H", "4e", 0.4331, 0.7234, 0.8864], ["H", "4e", 0.4719, 0.243, 0.8996], ["H", "4e", 0.5136, 0.0214, 0.7307], ["Se", "4e", 0.1381, 0.2454, 0.3057], ["I", "4e", 0.209, 0.591, 0.5619]], "relaxed_in": "r²SCAN+rVV10", "starting_structure": "a measured one from the Crystallography Open Database"}, "values": {"host_band_gap_eV": 4.94, "stable_charges": [0, -1], "transition_levels": [{"charges": "0/-1", "above_valence_band_eV": 3.13, "below_conduction_band_eV": 1.81}]}, "ground_state": {"method": "r²SCAN+rVV10", "program": "our DFT code", "energy_above_hull_meV_per_atom": 210, "magnetic_order": "none"}, "notes_on_the_results": {"notes": ["Charges from +3 to −1 were calculated, in a supercell of 136 atoms whose images lie 11.1 Å apart. There, at one mean-value k-point, away from Γ, VASP relaxed ten defect structures with PBEsol, and then, with r²SCAN+rVV10, the best at each charge that the defect held. A relaxation stops, often at its first step in the second functional, once it is predicted to gain under 4 meV more in the first or 8 meV in the second, and that gain is counted. One that runs out of steps may have up to 50 meV left. The size correction (after Kumagai and Oba) uses a static permittivity of 4.5 to 5.1 by axis. Of two sites it is on the one that is lowest at a charge of +1, by 0.01 eV in PBEsol. Its other charges were started only there, and on another site its levels may differ. Of the seven sites that H has, only three were calculated.", "VASP then ran DD-RSH-CAM on three of the defect's structures and on the perfect cell, with the atoms held. Those are the states that were stable in r²SCAN or might become so, and the hybrid hasn't tested any other charge. The valence-band top is the perfect cell's highest level, moved by r²SCAN's step from its k-point to the true top, and the gap of 4.9 eV is DD-RSH-CAM's by our DFT code. These values leave out spin–orbit coupling, which narrows the ground state's gap by 0.08 eV. DD-RSH-CAM's share of exact exchange falls from 100% at short range to 26% at long range, which is the inverse of the crystal's electronic permittivity, and is half way between at 0.4 Å. In our tests DD-RSH-CAM gives Cu₂O its measured gap, but makes those of CuCl, CuBr and CuI 0.5 to 0.8 eV too wide.", "As the Fermi level rises through the gap, the defect's charge goes from 0 to −1. (0/−1) lies 3.13 eV above the valence-band top and 1.81 eV below the conduction-band bottom. No positive state was found to be stable in the gap (though the crossing (+1/0) lies only 0.08 eV inside the valence band).", "Counting from the valence-band top, the study from r²SCAN+rVV10's energies, in HSE06's gap of 3.5 eV, has (0/−1) at 2.02 eV. That puts (0/−1) 1.53 eV below HSE06's conduction-band bottom.", "At a charge of 0, with one unpaired electron and 65% of the atoms' spin on one C, one H atom nearby moves 1.0 Å, to lie between two empty sites, and then has 1 C at 1.08 Å. At a charge of −1, one H atom nearby moves 1.0 Å, to lie between two empty sites, and then has 1 C at 1.09 Å.", "At a charge of +1, DD-RSH-CAM leaves a force of 2.1 eV/Å, net of any in the perfect cell, on an atom of a localised state that misses being stable by 0.08 eV, so that state might gain up to some tenths of an eV by relaxing.", "It didn't settle on every site, so a lower one may have been missed."], "on_the_method": {"known_error": "This sort of defect wasn't checked systematically, but donors' levels deeper than 0.1 eV were 0.4 eV from measured ones on average, and anion vacancies' 0.2 eV."}}, "run_times": {"this_property": ["Our DFT code, r²SCAN DFPT permittivity and Born charges with their ground state (68 atoms, 24 k-points, further k-points of its own for the field's response): 1.7 min on 16 vCPUs (AMD EPYC).", "Our DFT code, RPA@r²SCAN dielectric matrix at one q-point with its ground state (68 atoms, 1 k-point, 3,319 empty bands, 100 eV screening cutoff): 2.6 min on 16 vCPUs (AMD EPYC).", "Our DFT code, DD-RSH-CAM single point (68 atoms, 12 k-points): 6.5 min on 32 vCPUs (Intel Xeon).", "Our DFT code, DD-RSH-CAM's screened stand-in single point with band energies (68 atoms, 12 k-points, bands at 2 k-points): 6.7 min on 32 vCPUs (AMD EPYC).", "Our DFT code, r²SCAN single point, 2 runs (68 atoms): 11 s (12 k-points) and 23 s (48 k-points) on 16 vCPUs (AMD EPYC).", "Our DFT code, r²SCAN single point with band energies, 4 runs (68 atoms): from 15 s (12 k-points, bands at 17 k-points) to 41 s (12 k-points, bands at 63 k-points) on 16 vCPUs (AMD EPYC), summing to 98 s.", "Our DFT code, HSE06 single point with band energies (68 atoms, 12 k-points, bands at 2 k-points): 5.5 min on 32 vCPUs (AMD EPYC).", "Our DFT code, r²SCAN DFPT Γ-point phonons, permittivity and Born charges with their ground state (68 atoms, 24 k-points, further k-points of its own for the field's response): 7.0 min on 16 vCPUs (AMD EPYC).", "pydefect, finite-size charge corrections, 10 runs: 2 to 3 s each on 4 vCPUs, summing to 23 s.", "Its runs, timed or not, include those on the perfect crystal, and the semilocal search for the defect's structures."]}}